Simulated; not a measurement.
{"formula": "MgCuBi", "space_group": "P6_3mc", "property": "Bader charges", "method": {"name": "r²SCAN, with Bader's analysis of the density", "program": "our DFT code", "known_error": "In our tests on over 100 crystals, our DFT code's and VASP's mean charges of an element differed by 0.01 e in the median, and by about 0.3 e at most, in perchlorates, where our DFT code's match a calculation with all the electrons."}, "notes": ["A Bader charge is not an oxidation state: in a salt it's usually smaller, and in an alloy it also counts how the atoms share the space.", "Our own script averages the atoms' charges, and gives any maximum of the density on a bond between two like atoms of a non-metal or metalloid to those atoms.", "Electrons between the atoms, as in an electride, count as an atom's unless the density has a maximum there.", "The values leave out spin–orbit coupling."], "caution": "The crystal's structure or ground state is in some doubt; see the notes after the results.", "values": {"mean_charges_e": {"Mg": 1.57, "Cu": -0.57, "Bi": -1.0}, "mean_basin_volumes_Å3": {"Mg": 7.2, "Cu": 19.9, "Bi": 36.9}}, "structure": {"cell": {"a": 4.447, "c": 7.482}, "sites": [["Mg", "2a", 0, 0, 0], ["Cu", "2b", "1/3", "2/3", 0.1183], ["Bi", "2b", "1/3", "2/3", 0.7525]], "relaxed_in": "r²SCAN", "starting_structure": "a calculated one from the Open Quantum Materials Database"}, "ground_state": {"method": "r²SCAN", "program": "our DFT code", "energy_above_hull_meV_per_atom": 108, "magnetic_order": "none"}, "notes_on_the_results": {"notes": ["The remaining notes are on the crystal's structure and ground state.", "Another structure of this formula, one from the Materials Project in space group F-43m, lies 79 meV per atom below the crystal."]}, "run_times": {"this_property": ["Our DFT code, r²SCAN single point with Bader charges (6 atoms, 847 k-points): 14 s on 4 vCPUs (AMD EPYC)."]}}